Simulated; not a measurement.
{"material": "amorphous Si₁₀Se₉₀", "nominal_atomic_percent": {"Se": 90.0, "Si": 10.0}, "how_its_cells_were_made": "A learned potential (a NEP) cooled 6 melts of about 100 atoms (starting temperature 1200 K) at 0.7 K/ps, under 0.3 GPa, and another, PET-MAD, annealed them. VASP, in r²SCAN+rVV10 without spin, then relaxed each glass's atoms and volume at 0 K. The melts were cooled under a load, which was chosen to bring six trial glasses near their measured densities. So fast a quench leaves more disorder than a real glass has, and the composition may really crystallise or unmix.", "cells": 6, "density": {"method": "The volume that VASP's r²SCAN+rVV10 gave after the learned potential's quench.", "known_error": "It was about 4% under the measured density in 32 chalcogenide glasses and films.", "g_per_cm3": 3.96}, "thermal_conductivity": {"method": "Calculated by the harmonic theory of Allen and Feldman, in r²SCAN+rVV10 without spin, by our plane-wave PAW DFT code. That relaxed each cell's atoms again at its volume, to 0.003 eV/Å, and found its force constants by perturbation theory, at 300 eV and Γ. They were interpolated to 4×4×4 wavevectors, with the long-ranged forces of the Born charges. A mode's diffusivity sums its couplings to the others by the heat flux, and we gave that sum's delta function a Gaussian's standard deviation of 0.37 to 0.39 meV, which is four spacings of the lower half of the modes. The modes have Bose–Einstein statistics, and the structure is frozen at every temperature. Anharmonicity, the long free paths of sound waves, any electrons' heat and a film's interfaces are left out.", "known_error": "It usually reads low, and it failed its check on changes. For about 35 chalcogenide glasses and films at room temperature, it gave a median of about 0.75 of the measured value, and 0.6 to 1.15 for eight in ten. Most bulk selenides read about 0.7, as did Ge₂Sb₂Te₅, the best-measured film, while one laboratory's films and two Te-rich glasses mostly read high. It followed the changes among bulk Ge–Ga–Se glasses, but among like tellurides it did worse than assuming none. Other temperatures are unchecked, and many such glasses soften or crystallise below 600 K.", "numerical_tests": "In tests on about ten chalcogenide cells, another k-point moved the value at 300 K by up to 4%, and the recommended 500 eV by about 1% at most. Leaving out the Born charges' forces lowered it by 2 to 6%. VASP's force constants, with our own sum, gave 7% more in one cell. Twice the atoms moved GeSe₂'s by −1 ± 3%.", "at_300_k_w_per_m_k": 0.124, "its_standard_error_over_the_cells": 0.002, "by_cell_at_300_k_w_per_m_k": {"1": 0.122, "2": 0.134, "3": 0.128, "4": 0.124, "5": 0.118, "6": 0.12}, "thermal_diffusivity_at_300_k_mm2_per_s": 0.0994, "by_temperature_w_per_m_k": {"100 K": 0.114, "150 K": 0.12, "200 K": 0.122, "250 K": 0.124, "300 K": 0.124, "400 K": 0.125, "500 K": 0.125, "600 K": 0.126}}, "minimum_thermal_conductivity": {"method": "Cahill and Pohl's formula, for comparison, with the speeds of sound from Voigt's averages of VASP's r²SCAN+rVV10 elastic constants. For those a learned potential proposed how the ions follow a strain.", "known_error": "It reads high. For about 35 chalcogenides, the value at 300 K was a median 1.3 times the measured one, and 1.1 to 2.1 for eight in ten. Such cells' Young's moduli average about 14% under the measured ones, so the speeds are probably a little low.", "longitudinal_and_transverse_speeds_km_per_s": [2.03, 1.08], "at_300_k_w_per_m_k": 0.23, "at_high_temperature_w_per_m_k": 0.24}, "thermodynamics": {"method": "Our harmonic sums over the same r²SCAN+rVV10 modes of our DFT code, at constant volume.", "known_error": "They weren't checked against measurements. They leave out anharmonicity, expansion, the glass transition and the configurational entropy.", "heat_capacity_j_per_g_k": {"100 K": 0.229, "150 K": 0.271, "200 K": 0.294, "250 K": 0.307, "300 K": 0.316, "400 K": 0.325, "500 K": 0.329, "600 K": 0.332}, "vibrational_entropy_at_300_k_j_per_k_and_mole_of_atoms": 42.0, "zero_point_energy_mev_per_atom": 28.8}, "vibrations": {"method": "Our sums over the same harmonic r²SCAN+rVV10 modes and Allen–Feldman diffusivities of our DFT code, with the cells pooled. A participation ratio is 1 where all atoms share a mode's energy equally.", "known_error": "They weren't checked against measurements. In four cells of various glasses, VASP's wavenumbers agreed within about 5 cm⁻¹ (root mean square). So small a cell describes the lowest band poorly, and overstates a localised mode's participation ratio.", "columns": ["per cent of the modes", "their mean diffusivity in mm²/s", "per cent of the conductivity at 300 K", "their mean participation ratio at Γ", "per cent of the infrared intensity at Γ, by the Born charges of every cell"], "by_wavenumber_per_cm": {"0 to 50": [21.1, 0.246, 55.7, 0.44, 0.8], "50 to 100": [22.8, 0.124, 30.0, 0.4, 2.5], "100 to 150": [17.8, 0.052, 9.6, 0.28, 3.0], "150 to 200": [2.1, 0.005, 0.1, 0.08, 0.5], "200 to 250": [14.7, 0.015, 2.2, 0.11, 9.9], "250 to 300": [11.4, 0.008, 0.9, 0.08, 4.2], "300 to 350": [1.1, 0.001, 0.0, 0.03, 0.7], "350 to 400": [2.2, 0.024, 0.4, 0.05, 29.4], "400 to 450": [4.0, 0.029, 0.9, 0.05, 40.7], "450 to 500": [2.9, 0.008, 0.2, 0.05, 8.3]}}, "dielectric_response": {"method": "Perturbation theory in r²SCAN+rVV10 by our DFT code, on one shifted k-point, with the ions' part from the harmonic modes at Γ. One soft mode can dominate that part in a cell, so these are medians over every cell.", "known_error": "These weren't checked against measurements, and defect levels in a quenched cell's gap can inflate them. In 99 chalcogenide cells the electronic constant was a median 6% above that of a method in VASP, and the static one 9%.", "electronic_dielectric_constant": 6.39, "static_dielectric_constant": 7.75, "mean_born_charges_e": {"Se": -0.25, "Si": 2.27}}, "run_times": ["r²SCAN+rVV10 relaxation, perturbation theory with a field and Allen–Feldman sums in our DFT code, 6 runs (100 atoms): 1,032 to 1,276 s each on 16 vCPUs (AMD EPYC)."]}